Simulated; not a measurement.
{"formula": "MgCuAl", "space_group": "Fmmm", "property": "Bader charges", "method": {"name": "r²SCAN, with Bader's analysis of the density", "program": "our DFT code", "known_error": "In our tests on over 100 crystals, our DFT code's and VASP's mean charges of an element differed by 0.01 e in the median, and by about 0.3 e at most, in perchlorates, where our DFT code's match a calculation with all the electrons."}, "notes": ["A Bader charge is not an oxidation state: in a salt it's usually smaller, and in an alloy it also counts how the atoms share the space.", "Our own script averages the atoms' charges, and gives any maximum of the density on a bond between two like atoms of a non-metal or metalloid to those atoms.", "Electrons between the atoms, as in an electride, count as an atom's unless the density has a maximum there."], "values": {"mean_charges_e": {"Mg": 1.49, "Cu": -1.99, "Al": 0.5}, "mean_basin_volumes_Å3": {"Mg": 6.6, "Cu": 23.8, "Al": 16.6}}, "structure": {"cell": {"a": 4.948, "b": 8.373, "c": 9.098}, "sites": [["Mg", "8h", 0, 0.1685, 0], ["Cu", "8f", 0.25, 0.25, 0.25], ["Al", "8i", 0, 0, 0.339]], "relaxed_in": "r²SCAN", "starting_structure": "a calculated one from the Alexandria database"}, "ground_state": {"method": "r²SCAN", "program": "our DFT code", "energy_above_hull_meV_per_atom": 68, "magnetic_order": "none"}, "notes_on_the_results": {"notes": ["The remaining notes are on the crystal's structure and ground state.", "The crystal lies 68 meV per atom above another structure of this formula, one from our own calculations in space group Cmcm."]}, "run_times": {"this_property": ["Our DFT code, r²SCAN single point with Bader charges (6 atoms, 10×10×10 k-mesh): 42 s on 4 vCPUs (Intel Xeon)."]}}